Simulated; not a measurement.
{"formula": "Sc6PdIn5", "space_group": "Cmmm", "property": "orbital make-up of the electronic states", "method": {"name": "r²SCAN, with Löwdin's projections of the states", "program": "our DFT code", "known_error": "In our tests on 61 crystals, our DFT code and VASP agreed within 0.05 eV on a centre and 1 point on a share nine times in ten, but another choice of orbitals often changes a share by 10 to 60% of itself, and typically moves a centre by 0.1 eV, or by 0.3 for an early metal's d and 0.7 for a metal's p."}, "notes": ["Our DFT code projects the states on free atoms' orbitals, made orthogonal by Löwdin's method, and our own script averages over energy, so counts and shares are approximate.", "A shell's centre is the mean energy of the middle 80% of its filled states, over all its element's atoms, and its marks are the means around their 10% and 90% points. Its count includes its share of the bonds, so a formally empty shell has one too.", "Energies are from the Fermi level, and states are counted down to −12 eV, or −17 for Sc 3d, In 5s and In 5p. A shell may have gaps between its marks, so its centre is a mean and needn't be a level. Weight in a distant band can pull a mark far out, and the centre too.", "Densities of states are of both spins, and are converged to about 5%, except beside narrow peaks and in dips. Those at the Fermi level are averaged over about 0.1 eV, so beside a steep edge they take in its tail.", "The rest of the states lies in shells that aren't named, such as most elements' outer s, or in no orbital, as between the atoms. Most metals' empty p shells aren't projected on, so their neighbours' counts and shares take in part of that weight.", "The d shell of Sc is wide enough to take in part of the neighbours' states, so its weight in the filled states and at the Fermi level can be too high.", "These states are calculated without spin–orbit coupling, which would split In 5p."], "caution": "The crystal's structure or ground state is in some doubt; see the notes after the results.", "values": {"filled_shells": {"Sc 3d": {"electrons_per_atom": 1.8, "centre_eV": -1.5, "lower_mark_eV": -4.6, "upper_mark_eV": -0.2}, "Pd 4d": {"electrons_per_atom": 9.3, "centre_eV": -3.13, "lower_mark_eV": -3.7, "upper_mark_eV": -2.1}, "In 5s": {"electrons_per_atom": 1.2, "centre_eV": -5.91, "lower_mark_eV": -7.9, "upper_mark_eV": -2.6}, "In 5p": {"electrons_per_atom": 2.5, "centre_eV": -2.44, "lower_mark_eV": -5.9, "upper_mark_eV": -0.7}}, "states_at_the_fermi_level_per_eV_per_atom": 0.71, "mean_states_per_eV_per_atom_in_ranges_from_the_fermi_level": {"−1.5 to 0 eV": 0.64, "−0.3 to 0 eV": 0.79, "0 to 0.3 eV": 0.63, "0 to 1.5 eV": 0.78}, "shares_at_the_fermi_level_percent": {"Sc 3d": 69, "In 5p": 16, "Pd 4d": 5, "In 5s": 1, "the rest": 8}, "states_at_the_fermi_level_per_eV_per_atom_of_its_element": {"Sc 3d": 0.98, "Pd 4d": 0.41, "In 5s": 0.021, "In 5p": 0.27}}, "structure": {"cell": {"a": 4.528, "b": 13.628, "c": 8.36}, "sites": [["Sc", "4k", 0, 0, 0.2402], ["Sc", "8n", 0, 0.3352, 0.2433], ["Pd", "2b", 0.5, 0, 0], ["In", "2c", 0.5, 0, 0.5], ["In", "4i", 0, 0.1613, 0], ["In", "4j", 0, 0.1669, 0.5]], "relaxed_in": "r²SCAN", "starting_structure": "a calculated one from the Alexandria database"}, "ground_state": {"method": "r²SCAN", "program": "our DFT code", "energy_above_hull_meV_per_atom": 60, "magnetic_order": "antiferromagnetic", "kind_of_order_is_decided_in_this_method": false}, "notes_on_the_results": {"notes": ["Within 1.5 eV of the Fermi level the density of states, per eV and atom and averaged over about 0.1 eV, is highest (1.08) at +0.75 eV. Within 1.5 eV of the Fermi level it is lowest (0.56) at −0.80 eV.", "The remaining notes are on the crystal's structure and ground state.", "The magnetic order is undecided, since the lowest states are too close to rank with confidence. DFT often gives a metal weak moments that the real one lacks, so this one's may not be real."]}, "run_times": {"this_property": ["Our DFT code, r²SCAN single point with density of states (12 atoms, 320 k-points, 1,800-point k-mesh for the density of states, spin-polarised): 3.4 min on 16 vCPUs (AMD EPYC)."]}}